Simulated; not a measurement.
{"formula": "MoS2", "space_group": "P6_3/mmc", "property": "a dopant's or impurity's charge states, levels and formation energy", "of": {"defect": "interstitial Pd"}, "series": ["Guests between the atoms in MoS2 (P6_3/mmc)", "Pd between the atoms in different crystals"], "results": {"r²SCAN+rVV10": {"method": {"name": "r²SCAN+rVV10 supercell at one k-point, searched from several starting structures in PBEsol, corrected for its size, and set against HSE06's band edges, with the energies of the states that are stable or nearly so from a larger supercell of 114 atoms at four k-points", "program": "VASP 6.6.1 for the supercells and the alignment of the band edges, and our DFT code for the host's permittivities, gap in HSE06 and competing phases, with our own scripts for the search, the relaxations and the size correction", "known_error": "As it's run here, against 10 measured levels of interstitials (all in Si or Ge), this method was 0.08 eV off on average, or 7% of the gap (18% at worst), where guessing mid-gap is 27% off. Any that it didn't find in the gap (2) count as at its edge. That passed our mark. As it's run here, against 33 measured levels of 4d and 5d metals on a site (21 in Si or Ge), this method was 0.18 eV off on average, or 14% of the gap (35% at worst), and mostly too high, where guessing mid-gap is 26% off. Any that it didn't find in the gap (5) count as at its edge. That passed our mark. The tests of the method as it's run here weren't blind: the calculation, and our rules for which values count, were refined after results on those cases had been seen, though nothing was fitted to them. Formation energies were checked only for 8 interstitial 3d metals in Si, and were 0.43 eV (16%) from measured ones on average, and mostly too low.", "formation_energies": "They are VASP's, all lowered by 0.03 eV, which is our DFT code's difference from it on single points at a charge of 0, each with its own elements. That is because VASP's PAW files here are lighter."}, "values": {"host_band_gap_in_HSE06_eV": 1.48, "stable_charges": [0], "further_charges_may_be_stable": true, "transition_levels": [], "formation_energy_with_fermi_level_at_valence_band_top_eV": {"+2": 1.85, "+1": 1.39, "0": 1.2, "-1": 3.21, "-2": 5.15}, "formation_energy_with_fermi_level_in_mid_gap_eV": 1.2, "growth_for_these_energies": {"favours_the_defect": "most", "chemical_potentials_from_elements_at_0_K_eV": {"Pd": -0.01}, "in_equilibrium_with": ["solid MoPd₈ from Alexandria", "solid Pd₄S from the Materials Project"]}}, "bader_charges": {"method": "Bader's partition of r²SCAN+rVV10's density in our DFT code, on VASP's structures and spins, in units of e. They are usually much smaller than formal charges.", "by_the_cell's_charge": {"0": {"guest": 0.2, "nearest_neighbours": [{"element": "S", "count": 4, "mean_charge": -0.67, "in_the_perfect_crystal": -0.66}]}}}, "second_code": {"method": "Our DFT code repeated the stable states in r²SCAN+rVV10 as single points on VASP's structures and spins, with its own PAW files and its own energies of the elements. It then searched each for a lower electronic state, with the spin free and the atoms held. The structures, the band edges, any change in a larger supercell and any hydrogen-like estimate are taken from the first calculation, so those aren't checked.", "formation_energy_from_the_elements_in_mid_gap": {"VASP_eV": 1.21, "dft_eV": 1.18, "difference_as_percent": -2.4}, "search_by_charge": {"0": "It found no state more than 0.05 eV lower."}}}, "HSE06": {"method": {"name": "HSE06 supercell at one k-point, with the atoms relaxed from where r²SCAN+rVV10 left them after a search in PBEsol, and corrected for its size, with r²SCAN+rVV10's changes of energy in a larger supercell of 114 atoms at four k-points", "program": "Our DFT code, after the semilocal runs in VASP 6.6.1, with our own scripts for the search, the relaxations and the size correction", "known_error": "As it's run here, against 9 measured levels of interstitials (all in Si or Ge), this method was 0.13 eV off on average, or 12% of the gap (28% at worst), where guessing mid-gap is 26% off. Any that it didn't find in the gap (2) count as at its edge. That missed our pass mark, since it lacked over a fifth of the levels. It gave no value for 1 more. As it's run here, against 33 measured levels of 4d and 5d metals on a site (21 in Si or Ge), this method was 0.12 eV off on average, or 10% of the gap (32% at worst), and mostly too high, where guessing mid-gap is 26% off. Any that it didn't find in the gap (6) count as at its edge. That passed our mark. The tests of the method as it's run here weren't blind: the calculation, and our rules for which values count, were refined after results on those cases had been seen, though nothing was fitted to them."}, "values": {"host_band_gap_eV": 1.35, "stable_charges": [0], "transition_levels": []}}, "DD-RSH-CAM": {"method": {"name": "DD-RSH-CAM supercell at one k-point, with the atoms relaxed from where r²SCAN+rVV10 left them after a search in PBEsol, and corrected for its size, with r²SCAN+rVV10's changes of energy in a larger supercell of 114 atoms at four k-points", "program": "Our DFT code, after the semilocal runs in VASP 6.6.1, with our own scripts for the search, the relaxations and the size correction", "known_error": "As it's run here, against 9 measured levels of interstitials (all in Si or Ge), this method was 0.23 eV off on average, or 20% of the gap (54% at worst), and mostly too high, where guessing mid-gap is 26% off. Any that it didn't find in the gap (2) count as at its edge. That missed our pass mark, since it lacked over a fifth of the levels. It gave no value for 1 more. As it's run here, against 31 measured levels of 4d and 5d metals on a site (21 in Si or Ge), this method was 0.17 eV off on average, or 13% of the gap (32% at worst), and mostly too high, where guessing mid-gap is 25% off. Any that it didn't find in the gap (6) count as at its edge. That passed our mark. It gave no value for 2 more. The tests of the method as it's run here weren't blind: the calculation, and our rules for which values count, were refined after results on those cases had been seen, though nothing was fitted to them."}, "values": {"host_band_gap_eV": 1.38, "stable_charges": [0], "further_charges_may_be_stable": true, "transition_levels": []}}}, "agreement": "The functionals r²SCAN+rVV10, HSE06 and DD-RSH-CAM agree that this defect stays neutral, with no donor or acceptor level. Further charges may be stable in r²SCAN+rVV10 and DD-RSH-CAM. These results aren't independent: the hybrids start from r²SCAN+rVV10's structures and spins, or from each other's, and try no other charge, and r²SCAN+rVV10 takes HSE06's band edges.", "formation_energy_from_the_elements_in_mid_gap": {"about": "The guest comes from its element at 0 K, and any atom that it replaces returns to its own, so no compound limits their chemical potentials. The Fermi level is in the middle of HSE06's gap, and each method has its own lowest charge there. The elements have r²SCAN's structures and magnetic orders in each method, but for weak moments and moves worth under 0.05 eV, and any change that r²SCAN found in a larger supercell is added in each. Unless it's noted otherwise, the r²SCAN and rev-vdW-DF2 values are VASP's, shifted by our DFT code's difference from it on single points in r²SCAN. The HSE06 value comes from the same code and supercells as its levels, with no dispersion forces. The rev-vdW-DF2 value comes from single points in VASP on r²SCAN's structures and spins, at each charge within 0.5 eV of the lowest in r²SCAN. HSE06's and rev-vdW-DF2's formation energies haven't been checked against measurements. HSE06's value rests on elemental Pd, and a hybrid is poorly suited to a metal with partly filled d bands.", "r²SCAN+rVV10": {"program": "VASP, shifted towards our DFT code", "charge": 0, "energy_eV": 1.18}, "HSE06": {"program": "our DFT code", "charge": 0, "energy_eV": 1.02, "by_charge_with_fermi_level_at_valence_band_top_eV": {"0": 1.02}}, "rev-vdW-DF2": {"program": "VASP, shifted towards our DFT code", "charge": 0, "energy_eV": 1.22}, "agreement": {"on_the_sign": "they agree", "spread_eV": 0.2, "spread_as_percent_of_the_mean_size": 18}}, "explaining_quantities": {"about": "These are for the first supercell, and the charges that came out stable, except those whose energy is only an estimate. Each functional relaxes from the last one's structure, and stops once it's predicted to gain under 8 meV more (16 in r²SCAN, after its first step), so distances may be a few hundredths of an Å off its own minimum, or still the last one's. One k-point can split bonds that should be equal, by as much as 6% for a soft centre in a narrow gap, and so a splitting of that size doesn't show a real distortion. A guest's move off its site may be false too. Orbitals are Kohn–Sham ones at the supercell's one k-point, which misses the band edges, and count from that functional's own valence-band top with no correction for the cell's charge, so they aren't transition levels. The nearest atoms needn't all be bonded.", "host_band_edges_on_r²SCAN+rVV10's_structure_with_the_mean_potentials_aligned": {"r²SCAN+rVV10": {"valence_band_top_eV": 0.0, "conduction_band_bottom_eV": 1.02}, "HSE06": {"valence_band_top_eV": -0.29, "conduction_band_bottom_eV": 1.19}}, "host_static_permittivity_in_r²SCAN_principal_values": [5.8, 14.8, 14.8], "r²SCAN+rVV10": {"moments_and_shares": "within VASP's atomic spheres", "by_charge": {"0": {"nearest_atoms_Å": {"S": [2.2, 2.3, 2.32, 2.32], "Mo": [2.74]}, "largest_move_of_a_host_atom_Å": 0.21, "the_cell's_moment_μB": 0, "highest_filled_orbital": {"eV": -0.07, "percent_on_the_guest": 16}, "lowest_empty_orbital": {"eV": 1.3, "percent_on_the_guest": 1}}}}, "HSE06": {"moments_and_shares": "Hirshfeld's and Voronoi's, in our DFT code", "by_charge": {"0": {"nearest_atoms_Å": {"S": [2.21, 2.31, 2.32, 2.32], "Mo": [2.72]}, "largest_move_of_a_host_atom_Å": 0.19, "the_cell's_moment_μB": 0, "highest_filled_orbital": {"eV": -0.07, "percent_on_the_guest": 14}, "lowest_empty_orbital": {"eV": 1.72, "percent_on_the_guest": 0}}}}, "DD-RSH-CAM": {"moments_and_shares": "Hirshfeld's and Voronoi's, in our DFT code", "by_charge": {"+1": {"is_settled": false, "nearest_atoms_Å": {"S": [2.21, 2.32, 2.32, 2.33], "Mo": [2.74]}, "largest_move_of_a_host_atom_Å": 0.21, "the_cell's_moment_μB": 1, "moment_on_the_guest_μB": 0.24, "highest_filled_orbital": {"eV": -0.25, "percent_on_the_guest": 6}, "lowest_empty_orbital": {"eV": 0.35, "percent_on_the_guest": 18}}, "0": {"nearest_atoms_Å": {"S": [2.21, 2.31, 2.33, 2.33], "Mo": [2.72]}, "largest_move_of_a_host_atom_Å": 0.2, "the_cell's_moment_μB": 0, "highest_filled_orbital": {"eV": -0.08, "percent_on_the_guest": 12}, "lowest_empty_orbital": {"eV": 1.73, "percent_on_the_guest": 0}}}}}, "structure": {"host": {"relaxed_in": "r²SCAN+rVV10", "relaxed_by": "our DFT code", "cell": {"a": 3.173, "c": 12.436}, "sites": [["Mo", "2c", "1/3", "2/3", 0.25], ["S", "4f", "1/3", "2/3", 0.6249]], "starting_structure": "a measured one from the Crystallography Open Database"}, "defect_in_r²SCAN+rVV10": {"supercell_vectors_Å": [[9.52, 0.0, 0.0], [4.76, 8.244, 0.0], [0.0, 0.0, 12.436]], "the_16_nearest_atoms_from_the_guest_by_charge_Å": {"0": [["S", 0.02, 0.01, -2.2], ["S", -1.69, -0.97, 1.21], ["S", 1.73, -0.96, 1.21], ["S", 0.03, 1.97, 1.21], ["Mo", 0.02, 0.01, 2.74], ["S", -1.57, -2.72, -2.06], ["S", -3.14, 0.0, -2.06], ["S", 1.61, -2.72, -2.06], ["S", -1.55, 2.76, -2.06], ["S", 3.18, 0.0, -2.06], ["S", 1.6, 2.76, -2.06], ["S", 0.02, -3.65, 1.23], ["S", -3.15, 1.85, 1.23], ["S", 3.2, 1.85, 1.23], ["Mo", -1.59, -0.91, -3.66], ["Mo", 1.63, -0.91, -3.66]]}}}, "notes": {"on all the methods": ["Charges from +4 to −2 were calculated, in a supercell of 54 atoms whose images lie 9.5 Å apart. There, at one mean-value k-point, away from Γ, VASP relaxed 72 defect structures with PBEsol, and then, with r²SCAN+rVV10, the best at each charge that the defect held. A relaxation stops, often at its first step in the second functional, once it is predicted to gain under 4 meV more in the first or 8 meV in the second (16 after its first step), and that gain is counted. One that runs out of steps may have up to 50 meV left. The size correction (after Kumagai and Oba) uses a static permittivity of 5.8 to 14.8 by axis. That correction takes the crystal as uniform, and served for the search's comparisons of sites, structures and spins in PBEsol and r²SCAN+rVV10, and for relaxation energies. For the formation energies and levels it was then replaced, in each functional and supercell, by a like correction for a Gaussian charge in a stack of dielectric slabs, one for each layer, with 0.7 Å of vacuum between them and the same overall permittivities. That includes a dipole across the nearest gap between layers, whose size was matched to the far atoms' potentials. None of the tests against measurements used the slabs. Of the structures in PBEsol, 48 began from random places, at charges of +2, +1, 0 and −1, and seven of these came to no usable end. Where PBEsol left other forms near the best there, the lowest few were relaxed in r²SCAN+rVV10 too. Last, four in PBEsol began from the best structure of a nearby charge. That stage found no clearly lower state that is counted.", "Only its likeliest places and some random ones were calculated, so a lower one may have been missed.", "A guest that takes a host atom's site, and leaves that atom between the others, can count as this defect too, but the search often misses such forms. The values aren't compared with those of the two as separate defects, which may cost less.", "Only the nearest neighbours are listed, so longer bonds may be left out.", "Every value leaves out spin–orbit coupling, which in r²SCAN+rVV10 hardly changes the host's gap.", "The host was relaxed with its symmetry kept. On a coarser k-mesh that both codes took, VASP's gap with the supercell's PAW files differs from our DFT code's in HSE06 by +0.013 eV (+0.9%), and in DD-RSH-CAM by +0.011 eV (+0.7%).", "DD-RSH-CAM's share of exact exchange comes from the electronic permittivity in r²SCAN, and wasn't made self-consistent. Fitted to the screening in the random-phase approximation on r²SCAN's bands, its inverse range is 1.39 Å⁻¹.", "The search can still miss a lower structure. In 91 settled defects of a random sample, twelve further random starting structures at each charge that they held lowered the least energy at some Fermi level by over 0.1 eV in 11, in r²SCAN's first supercell. The median of those falls was 0.4 eV (17% of the gap), and the largest 1.9 eV. Counting unstable charges too, 27 of 424 states fell by over 0.1 eV. This record's values include no such further random structures.", "To scale any error here, 0.1 eV is 6.8% of this crystal's gap in HSE06. The tests and other runs of ours that the methods' notes cite mostly used earlier builds of the programs."], "on r²SCAN+rVV10": ["Aligned by the mean electrostatic potential, HSE06's valence-band top lies 0.29 eV below r²SCAN+rVV10's, and its conduction-band bottom 0.17 eV above r²SCAN+rVV10's, whose gap is 1.02 eV with the supercell's settings. Unless it is said below, a deep level stays put while those edges move, so its depth changes by that edge's shift.", "With r²SCAN+rVV10, VASP also relaxed the states that are stable or nearly so in a larger supercell, of 114 atoms whose images lie 13.8 Å apart, and corrected them likewise. That changed their energies by +0.06 eV at +1 and +0.05 eV at 0. In that cell they and the perfect crystal were last relaxed with four k-points in place of one, which by itself changed their energies by up to 0.01 eV, except that a state with a trapped or a widely spread carrier kept one, and takes that change from a state without it. The results include those changes, while the structures are the first cell's. Any other charge takes the change of the nearest one that was repeated. Counting from the valence-band top, the first cell alone gave no level in the gap.", "The defect is neutral at every Fermi level, with no level in the gap. No positive state was found to be stable in the gap (though the crossing (+1/0) lies only 0.19 eV inside the valence band).", "At a charge of 0, it has 4 S at 2.20 to 2.32 Å.", "From its element at 0 K, whatever else that would form, it costs 0.01 eV less.", "Each layer's mean position in its plane was held, since in a supercell one defect can make whole layers slide, as it couldn't in a large crystal. Where Pd has a partly filled d or f shell, its levels are less sure, since r²SCAN misplaces such a shell. At a charge of +1 the defect misses being stable only because an empty level with a wide orbital is taken to move with the valence-band top. If that level is really the defect's own, the defect may turn positive in the gap after all.", "At a charge of +2, +1, −1 and −2, where it isn't stable, the last carriers may be the band's own, which only so small a cell holds near the defect.", "The chemical potentials rest on energies at 0 K in r²SCAN+rVV10, by our DFT code, of the elements, the host and any competing phases, each relaxed within its symmetry and searched for lower magnetic states in small cells. Those phases were picked from lists of known and predicted crystals by earlier calculations and learned potentials' estimates, so one may have been missed. Unmeasured cells that seem to be only the host with a little of the guest weren't counted.", "The potentials depend on a compound of which our lists have no measured structure. If it isn't really so stable, the defect would usually cost less."], "on HSE06": ["Our DFT code then relaxed the perfect cell and five of the defect's structures in HSE06, on the same lattice but without dispersion forces. The perfect cell's atoms moved by up to 0.02 Å, which gained 0.14 eV, and the defect's structures were given the same moves beforehand. The valence-band top and the gap of 1.35 eV are HSE06's by our DFT code for the crystal's own cell, whose atoms were relaxed likewise, but on a k-mesh and with its symmetry kept. That narrowed the gap by 0.13 eV.", "At each structure's end our DFT code searched for a lower electronic state, with the net spin free. The atoms were held in that search, so it can miss a state that is lower only once they have moved. At a charge of −2 the state that counts is that search's, with opposed moments and no net spin, and lies 0.17 eV below the state with no net spin from which the search began, which is part of its gain on relaxing.", "With r²SCAN+rVV10, VASP also relaxed the states that are stable or nearly so in a larger supercell, of 114 atoms whose images lie 13.8 Å apart, and corrected them likewise. That changed their energies by +0.06 eV at +1 and +0.05 eV at 0. In that cell they and the perfect crystal were last relaxed with four k-points in place of one, which by itself changed their energies by up to 0.01 eV, except that a state with a trapped or a widely spread carrier kept one, and takes that change from a state without it. HSE06 wasn't run in that cell, and its energies at those charges are given the same changes. Any other charge takes the change of the nearest one that was repeated.", "The defect is neutral at every Fermi level, with no level found in the gap. No positive state was found to be stable in the gap (though the crossing (+1/0) lies only 0.03 eV inside the valence band). No negative state was found to be stable in the gap.", "Counting from the valence-band top, the study from r²SCAN+rVV10's energies, in HSE06's gap of 1.48 eV on r²SCAN's structure, has no level in the gap.", "At a charge of 0, it has 4 S at 2.21 to 2.32 Å.", "The defect's own relaxation in HSE06 gained 0.01 eV at +2, 0.01 eV at +1, 0.01 eV at 0, 0.01 eV at −1 and 0.17 eV at −2.", "Each layer's mean position in its plane was held, since in a supercell one defect can make whole layers slide, as it couldn't in a large crystal. Where Pd has a partly filled d or f shell, its levels are less sure, since its starting structures and spins come from semilocal functionals, and a hybrid too can misplace such a shell."], "on DD-RSH-CAM": ["Our DFT code then relaxed the perfect cell and five of the defect's structures in DD-RSH-CAM, on the same lattice but without dispersion forces. The perfect cell's atoms moved by up to 0.02 Å, which gained 0.14 eV, and the defect's structures were given the same moves beforehand. The valence-band top and the gap of 1.38 eV are DD-RSH-CAM's by our DFT code for the crystal's own cell, whose atoms were relaxed likewise, but on a k-mesh and with its symmetry kept. That narrowed the gap by 0.11 eV. DD-RSH-CAM's share of exact exchange falls from 100% at short range to 8% at long range, which is the inverse of the crystal's electronic permittivity, and is half way between at 0.3 Å. Where a band edge is made of d levels whose shell isn't full, DD-RSH-CAM's gap can be far too wide: by 1 to 3 eV in the monoxides from MnO to NiO (Liu et al., 2020, J. Phys.: Condens. Matter 32, 015502). In our tests it is 0.7 eV too wide in TiO₂, whose shell is empty, and in LiCoO₂, whose cobalt has no moment, it is 6.5 eV where HSE06 gives 4.2.", "A charge of +1 isn't counted, since its last carriers may belong to the host, and stay near the defect only in so small a cell. But it may be a real state of the defect.", "At each structure's end our DFT code searched for a lower electronic state, with the net spin free. The atoms were held in that search, so it can miss a state that is lower only once they have moved. At a charge of −2 it found a state 0.07 eV lower, with a net moment of 0.0 μB, which isn't counted, since the host's atoms take moments in it.", "With r²SCAN+rVV10, VASP also relaxed the states that are stable or nearly so in a larger supercell, of 114 atoms whose images lie 13.8 Å apart, and corrected them likewise. That changed their energies by +0.06 eV at +1 and +0.05 eV at 0. In that cell they and the perfect crystal were last relaxed with four k-points in place of one, which by itself changed their energies by up to 0.01 eV, except that a state with a trapped or a widely spread carrier kept one, and takes that change from a state without it. DD-RSH-CAM wasn't run in that cell, and its energies at those charges are given the same changes. Any other charge takes the change of the nearest one that was repeated.", "As the Fermi level rises through the gap, the defect's charge seems to go from +1 to 0. (+1/0) isn't settled, and came out 0.00 eV above the valence-band top and 1.37 eV below the conduction-band bottom. No negative state was found to be stable in the gap (though the crossing (0/−1) lies only 0.49 eV inside the conduction band).", "Counting from the valence-band top, the study from r²SCAN+rVV10's energies, in HSE06's gap of 1.5 eV, has no level in the gap.", "At a charge of +1, with one unpaired electron, it has 4 S at 2.21 to 2.33 Å. At a charge of 0, it has 4 S at 2.21 to 2.33 Å.", "The defect's own relaxation in DD-RSH-CAM gained 0.01 eV at +2, 0.01 eV at +1, 0.01 eV at 0, 0.01 eV at −1 and 0.01 eV at −2.", "Each layer's mean position in its plane was held, since in a supercell one defect can make whole layers slide, as it couldn't in a large crystal. Where Pd has a partly filled d or f shell, its levels are less sure, since its starting structures and spins come from semilocal functionals, and a hybrid too can misplace such a shell."]}, "run_times": ["HSE06 single point, with a search for lower states, in our DFT code (54 atoms): 16 s on one H100.", "HSE06 relaxation, with a search for lower states, in our DFT code (54 atoms): 13 s on one H100.", "HSE06 band edges of the host in our DFT code, 2 runs (6 atoms): 10 to 11 s each on 16 vCPUs (AMD EPYC).", "HSE06 relaxation of the host's own cell in our DFT code (6 atoms): 13 s on 8 vCPUs (AMD EPYC).", "HSE06 relaxation, with a search for lower states, in our DFT code, 4 runs (55 atoms): 229 to 2,244 s each on 8 vCPUs (AMD EPYC, Intel Xeon).", "HSE06 relaxation, with a search for lower states, in our DFT code (55 atoms): 25 s on one H200.", "DD-RSH-CAM single point, with a search for lower states, in our DFT code (54 atoms): 32 s on one H100.", "DD-RSH-CAM relaxation, with a search for lower states, in our DFT code (54 atoms): 18 s on one H100.", "DD-RSH-CAM band edges of the host in our DFT code, 2 runs (6 atoms): 11 s each on 16 vCPUs (AMD EPYC).", "DD-RSH-CAM relaxation of the host's own cell in our DFT code (6 atoms): 11 s on 8 vCPUs (AMD EPYC).", "DD-RSH-CAM relaxation, with a search for lower states, in our DFT code, 3 runs (55 atoms): 22 to 25 s each on one H200.", "DD-RSH-CAM relaxation, with a search for lower states, in our DFT code, 2 runs (55 atoms): 1,815 to 4,604 s each on 8 vCPUs (AMD EPYC, Intel Xeon).", "HSE06 single point of a reference in our DFT code (1 atoms): 12 s on 8 vCPUs (AMD EPYC).", "r²SCAN+rVV10 single point, with a search for lower states, in our DFT code, 2 runs (54 to 55 atoms): 63 to 75 s each on 8 vCPUs (AMD EPYC).", "r²SCAN+rVV10 single point of a reference in our DFT code (1 atoms): 4 s on 8 vCPUs (AMD EPYC)."]}